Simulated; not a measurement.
{"formula": "PbAuO2", "space_group": "P-1", "property": "electric field gradients and quadrupole couplings", "method": {"name": "r²SCAN", "program": "dft", "known_error": "These runs use's own PAW data, which differ from the ground state's."}, "notes": ["The gradients are for atoms at rest. Vzz is the tensor's principal value of largest size. A coupling is the size of eQVzz/h, for the isotope's tabulated quadrupole moment Q (Stone, IAEA, INDC(NDS)-0833, 2021). A site's number counts its element's sites in the structure's order.", "Spin–orbit coupling is left out, which can move the gradients at and beside Pb and Au. In our tests it moved some heavy elements' by next to nothing, and Bi's in Bi₂Se₃ by over half.", "We haven't compared a gradient at Pb with measurement, so the known error doesn't cover it."], "caution": "Some of these results are doubtful; see the notes after them.", "structure": {"cell": {"a": 3.655, "b": 5.569, "c": 6.856, "alpha": 88.29, "beta": 83.51, "gamma": 89.28}, "sites": [["Pb", "2i", 0.3083, 0.4983, 0.2597], ["Au", "1a", 0, 0, 0], ["Au", "1b", 0, 0, 0.5], ["O", "2i", 0.1261, 0.8268, 0.747], ["O", "2i", 0.2182, 0.3136, 0.5632]], "relaxed_in": "r²SCAN", "starting_structure": "a calculated one from the Materials Project"}, "values": {"sites": {"Pb": {"Vzz_1e21_V_per_m2": -42.4, "asymmetry": 0.21}, "Au1": {"Vzz_1e21_V_per_m2": -41.1, "asymmetry": 0.48, "Vzz_axis": "towards a neighbouring O", "isotope": "197Au", "quadrupole_coupling_size_MHz": 543, "highest_NQR_line_MHz": 282}, "Au2": {"Vzz_1e21_V_per_m2": 12.1, "asymmetry": 0.79, "Vzz_axis": "at 81° to its shortest bond (to O)", "isotope": "197Au", "quadrupole_coupling_size_MHz": 160, "highest_NQR_line_MHz": 87.9}, "O1": {"Vzz_1e21_V_per_m2": -10.7, "asymmetry": 0.89, "isotope": "17O", "quadrupole_coupling_size_MHz": 6.63, "highest_NQR_line_MHz": 1.78}, "O2": {"Vzz_1e21_V_per_m2": 10.4, "asymmetry": 0.51, "isotope": "17O", "quadrupole_coupling_size_MHz": 6.43, "highest_NQR_line_MHz": 1.84}}}, "ground_state": {"method": "r²SCAN", "program": "dft", "energy_above_hull_meV_per_atom": 51, "magnetic_order": "none"}, "notes_on_the_results": {"notes": ["By Löwdin's projections in the DFT code, Au1's d orbitals hold 9.49 electrons, and dxy + dx²−y² − (dxz + dyz)/2 − dz² is +0.42, with z along the axis of Vzz; Au2's d orbitals hold 9.02 electrons, and dxy + dx²−y² − (dxz + dyz)/2 − dz² is −0.59, with z along the axis of Vzz. These counts move charge from anions to cations, so they compare only between sites with like neighbours, and to about 0.03 electron. A positive imbalance makes Vzz more positive, but uneven p orbitals, which aren't counted, often outweigh it.", "The gradient at Au1 and Au2 is less sure than the known error says. Those of linear gold(I) were 11 to 38% too small, and those of square-planar gold(III) up to 1.9 mm/s off, most of all where the measured one is near zero.", "Where the asymmetry is near 1, Vzz's sign and axis say little.", "The remaining notes are on the crystal's structure and ground state.", "Learned potentials relaxed some other structures of this formula and put them higher, and DFT didn't calculate them, so one may still be lower.", "In our tests on compounds of Rh, Ir, Pd, Pt or Au with oxygen or a halogen, so narrow a gap in r²SCAN was typically 45 to 65% narrower than HSE06's, which may itself be too wide."]}, "run_times": {"this_property": ["r²SCAN single point with electric field gradients (8 atoms, 300 k-points): 14 s on 4 vCPUs (Intel Xeon).", "r²SCAN single point (8 atoms, 300 k-points): 9 s on 16 vCPUs (AMD EPYC).", "Together these used 3.3 vCPU-minutes."]}}